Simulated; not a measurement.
{"formula": "SrPbU2O8", "space_group": "R-3m", "property": "effective masses", "method": {"name": "r²SCAN without spin–orbit coupling or phonons, as the bare bands' conductivity masses, averaged over each edge's carriers at 300 K", "program": "The DFT code and BoltzTraP2 26.3.1"}, "notes": ["A carrier's mass is the harmonic mean over directions.", "The distance to the next band is the least at one k-point, among the states within 0.1 eV of the edge.", "Values are capped at 50 mₑ. A heavier mass is only rough, and the interpolation's noise can make it far too light.", "In reality an actinide's 5f bands are much changed by spin–orbit coupling and by correlation, which are left out, so the figures for any edge that is made of them are only a rough guide.", "Coordinates of k are in the reciprocal axes of the conventional cell.", "The remaining notes are on the crystal's structure and ground state.", "Where empty 5f levels set the gap, that in r²SCAN can be far narrower than a hybrid functional's, and we haven't tested it against measurement.", "With spin–orbit coupling a gap in r²SCAN is usually too narrow, so it needn't be nearer the real one than the gap without."], "caution": "Some of these results are doubtful; see the notes after them.", "structure": {"cell": {"a": 3.919, "c": 37.612}, "sites": [["Sr", "3a", 0, 0, 0], ["Pb", "3b", 0, 0, 0.5], ["U", "6c", 0, 0, 0.251], ["O", "6c", 0, 0, 0.0692], ["O", "6c", 0, 0, 0.1983], ["O", "6c", 0, 0, 0.3035], ["O", "6c", 0, 0, 0.4287]], "relaxed_in": "r²SCAN", "starting_structure": "a calculated one, made by putting other elements into a structure from the Materials Project or the Crystallography Open Database and relaxing it with the learned potential PET-OMat"}, "values": {"electron_mass_mₑ": 4.1, "electron_masses_by_direction_mₑ": {"in the ab plane": 2.8, "along c": "over 50"}, "electron_density_of_states_mass_mₑ": 14, "effective_density_of_conduction_states_at_300_K_per_cm3": 1.3e+21, "conduction_bottom_at": "zone-boundary point k = (0.5, 0, 0.5)", "distance_to_the_next_conduction_band_eV": 0.0, "hole_mass_mₑ": 1.8, "hole_masses_by_direction_mₑ": {"in the ab plane": 1.2, "along c": "over 50"}, "hole_density_of_states_mass_mₑ": 4.0, "effective_density_of_valence_states_at_300_K_per_cm3": 2e+20, "valence_top_at": "near k = (0.34, 0.34, 0)", "distance_to_the_next_valence_band_eV": 0.66}, "ground_state": {"method": "r²SCAN", "program": "dft", "energy_above_hull_meV_per_atom": 9, "magnetic_order": "none"}, "notes_on_the_results": {"notes": ["Electrons, whose edge lies at the zone-boundary point k = (0.5, 0, 0.5): 2.75 mₑ in the ab plane and over 4800 along c, with a harmonic mean of 4.12. Their density-of-states mass, with all bands and valleys, is 13.9 mₑ. Two bands meet at the edge, to within 5 meV.", "Holes, whose edge lies at a point near k = (0.34, 0.34, 0): 1.20 mₑ in the ab plane and over 1200 along c, with a harmonic mean of 1.80. Their density-of-states mass, with all bands and valleys, is 3.98 mₑ. At the edge's own wavevector, the next band lies 0.79 eV lower. Among the states within 0.1 eV of the edge, that vertical distance falls to about 0.66 eV."], "on_the_method": {"known_error": "We have no test on bands as narrow as its electrons', whose masses depend strongly on the functional, and whose real carriers often hop as small polarons."}}, "run_times": {"this_property": ["r²SCAN single point with band energies, 3 runs (12 atoms, 64 k-points): from 4 s (bands at 1 k-point) to 10 s (bands at 7 k-points) on 4 vCPUs, summing to 20 s.", "r²SCAN single point with band energies, 3 runs (12 atoms, 64 k-points): from 8 s (bands at 229 k-points) to 12 s (bands at 320 k-points) on 16 vCPUs (Intel Xeon), summing to 28 s.", "BoltzTraP2, band interpolation and Boltzmann transport (12 atoms, 6 bands, 244 irreducible k-points): 5 s on 4 vCPUs (Intel Xeon).", "Together these used 9.1 vCPU-minutes."]}}